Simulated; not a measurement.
{"formula": "IrV3O9", "space_group": "C2/c", "property": "point defect", "of": {"defect": "Eu on Ir's site"}, "method": {"name": "r²SCAN supercell at one k-point, searched from several starting structures in PBEsol, corrected for its size, and set against HSE06's band edges", "program": "VASP 6.6.1, with our DFT code for the band edges and the permittivity, and pydefect 0.10.1 for the correction", "known_error": "Levels of a 4f shell weren't checked against measurement, but in r²SCAN Eu's lay 1.1 and 2.9 eV nearer the valence band, in two crystals, than an empirical model of spectra puts them; formation energies were 0.5 eV off for Schottky and Frenkel pairs, nearly all in halides, and a like calculation of neutral oxygen vacancies was 0.8 eV off."}, "notes": ["Charges from +2 to −2 were calculated, in a supercell of 78 atoms whose images lie 10.1 Å apart. There, at one mean-value k-point, away from Γ, VASP relaxed 17 defect structures with PBEsol, and then, with r²SCAN, the best at each charge that the defect held. A relaxation stops, often at its first step in the second functional, once it is predicted to gain under 4 meV more in the first or 8 meV in the second, and that gain is counted. One that runs out of steps may have up to 50 meV left. The size correction (after Kumagai and Oba) uses a static permittivity of 10.7 to 13.1 by axis.", "The band edges are HSE06's, by our DFT code, 1.7 eV apart. Aligned by the mean electrostatic potential, HSE06's valence-band top lies 0.53 eV below r²SCAN's, and its conduction-band bottom 0.40 eV above r²SCAN's, whose gap is 0.73 eV with the supercell's settings. These values leave out spin–orbit coupling, which narrows the ground state's gap by 0.07 eV. Unless it is said below, a deep level stays put while those edges move, so its depth changes by that edge's shift.", "Each charge's spin was set by Hund's rule. An electron that might trap itself beside it wasn't sought. Only the nearest neighbours are listed, so longer bonds may be left out."], "caution": "Some of these results are doubtful; see the notes after them.", "structure": {"cell": {"a": 14.072, "b": 6.981, "c": 10.053, "beta": 126}, "sites": [["Ir", "4c", 0.25, 0.25, 0], ["V", "4e", 0, 0.4746, 0.25], ["V", "8f", 0.1221, 0.1002, 0.1814], ["O", "4a", 0, 0, 0], ["O", "8f", 0.0732, 0.327, 0.1953], ["O", "8f", 0.1026, 0.3922, 0.9095], ["O", "8f", 0.1619, 0.0392, 0.8418], ["O", "8f", 0.2314, 0.1254, 0.1613]], "relaxed_in": "r²SCAN", "starting_structure": "a calculated one from the Alexandria database"}, "values": {"stable_charges": null, "transition_levels": null}, "ground_state": {"method": "r²SCAN", "program": "our DFT code", "energy_above_hull_meV_per_atom": 4, "magnetic_order": "none"}, "notes_on_the_results": {"notes": ["The defect's levels aren't settled, since at a charge of +2 a run didn't finish or didn't settle.", "The study goes on without counting those runs of the defect, so none of the numbers below is settled. That leaves no calculated state at a charge of +2, though one there may be stable. It may lie far lower, so any formation energy below may be far too high, and any charge beyond those that were calculated is a guess. As the Fermi level rises through the gap, the defect's charge goes from 0 to −1. (0/−1) lies 1.06 eV above the valence-band top and 0.61 eV below the conduction-band bottom. But one of the defect's orbitals is on the border between those that move with their band edge and those that don't, which leaves its acceptor level (between 1.06 and 1.46 eV above the valence-band top) and its deepest level (between 0.21 and 0.61 eV from the nearer band edge) unsettled.", "At a charge of 0, with six unpaired electrons and 92% of the atoms' spin on one Eu, it has 6 O at 2.29 to 2.34 Å, where Ir had 6 O at 1.98 Å. At a charge of −1, with seven unpaired electrons and 86% of the atoms' spin on one Eu, it has 6 O at 2.30 to 2.35 Å, where Ir had 6 O at 1.98 Å.", "Formation energy, not settled: 0.35 eV with the Fermi level in mid-gap (0.35 eV at the valence-band top and −0.26 eV at the conduction-band bottom), under the conditions of growth that favour the defect most, with chemical potentials, counted from the elements at 0 K, of −7.11 eV for Eu and −0.04 eV for Ir, in equilibrium with solid IrO₂ from the Materials Project, solid V₂O₅ from our own calculations, solid V₆O₁₃ from the Materials Project and solid EuVO₄ from the Materials Project. Where the energy is below zero, the defect would form until it had moved the Fermi level. These energies put the crystal 4 meV per atom above its competing phases of other formulas, which is within the functional's error, so it is taken as level with them, which narrows the chemical potentials' range or fixes them.", "At a charge of −1 the defect can capture a hole from the valence-band top, which frees 1.06 eV. Its luminescence isn't settled, since its level (0/−1) turns on whether one of its orbitals moves with a band edge, which is in doubt, so these numbers are only for information. The atoms then move, by 1.2 amu^½ Å in mass-weighted distance, and give 0.07 eV to phonons, so the emission peaks at 0.99 eV. Of that relaxation, 0.04 eV is the correction for the cell's size, mostly for the ions' polarisation beyond it. The motion and its forces are only those within the cell. They relax too little within the cell for the phonons' energy to be told from noise, but by a classical estimate the band is 0.14 eV wide at half its height at 300 K. As it came, that energy is 62 meV, for a Huang–Rhys factor of 1.2, which is only for information. The two states' parabolas cross 3.4 eV up, which is the classical barrier to capture without light. Any error in HSE06's gap passes into these energies.", "At a charge of +2 at least one starting structure didn't settle, or rearranged the whole cell, and is left out. Where Eu has a partly filled d or f shell, its levels are less sure, since r²SCAN misplaces such a shell. Spin–orbit coupling is left out, though it is strong in the f shell of Eu. This method has missed carriers that trap themselves on low-spin Co in its oxides, so it may miss one on Ir here, and a level near a band edge may in truth be deeper.", "The remaining notes are on the crystal's structure and ground state.", "In our tests on compounds of Rh, Ir, Pd, Pt or Au with oxygen or a halogen, so narrow a gap in r²SCAN was typically 45 to 65% narrower than HSE06's, which may itself be too wide."]}, "run_times": {"this_property": ["Our DFT code, r²SCAN single point (26 atoms, 30 k-points): 15 s on 4 vCPUs (Intel Xeon).", "Our DFT code, HSE06 single point with band energies (26 atoms, 45 k-points, bands at 3 k-points): 7.9 min on 16 vCPUs (Intel Xeon).", "Our DFT code, r²SCAN single point with band energies (26 atoms, 60 k-points, bands at 4 k-points): 13 s on 16 vCPUs (Intel Xeon).", "Our DFT code, r²SCAN DFPT Γ-point phonons, permittivity and Born charges with their ground state (26 atoms, 60 k-points, further k-points of its own for the field's response): 5.2 min on 16 vCPUs (Intel Xeon).", "pydefect, finite-size charge corrections, 17 runs: 2 to 3 s each on 4 vCPUs, summing to 40 s.", "Its runs, timed or not, include those on the perfect crystal, and any on an element, but not those behind its hull of competing phases."]}}